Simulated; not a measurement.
{"material": "amorphous Hf₄₇Ti₂₉Lu₂₄ oxide", "nominal_atomic_percent": {"Hf": 16.32, "Lu": 8.33, "O": 65.28, "Ti": 10.07}, "how_its_cells_were_made": "The learned potential PET-MAD-S 1.6 cooled 6 melts of about 98 atoms (starting temperature 4400 to 4500 K) at 97 to 98 K/ps, with its pressure corrected to DFT's, to 45% of their starting temperature, and then to 300 K in a few ps. VASP, in r²SCAN+rVV10 without spin, then relaxed each glass's atoms and volume at 0 K. Springs kept the hot anions from pairing. So fast a quench leaves more disorder than a real glass has, and the composition may really crystallise or unmix.", "cells": 5, "density": {"method": "The volume that VASP's r²SCAN+rVV10 gave after the learned potential's quench.", "known_error": "It was 4% from the measured density (root mean square) in 45 oxide glasses and dense films.", "g_per_cm3": 7.99}, "thermal_conductivity": {"method": "Calculated by the harmonic theory of Allen and Feldman, in r²SCAN+rVV10 without spin, by our plane-wave PAW DFT code. That relaxed each cell's atoms again at its volume, to 0.003 eV/Å, and found its force constants by perturbation theory, at 500 eV and Γ. They were interpolated to 4×4×4 wavevectors, with the long-ranged forces of the Born charges. A mode's diffusivity sums its couplings to the others by the heat flux, and we gave that sum's delta function a Gaussian's standard deviation of 1.1 to 1.2 meV, which is four spacings of the lower half of the modes. The modes have Bose–Einstein statistics, and the structure is frozen at every temperature. Anharmonicity, the long free paths of sound waves, any electrons' heat and a film's interfaces are left out.", "known_error": "It usually reads low, and it failed its check on films. For about 55 bulk oxide glasses at room temperature, it gave a median 0.8 of the measured value, and 0.65 to 1.1 for eight in ten. About a quarter of those were measured as diffusivities, which we multiplied by our own heat capacities. For 19 oxide and nitride films the median was 0.8 too, but that range was 0.5 to 1.6, and it predicted the changes between one laboratory's films no better than assuming none. In–Zn and In–Ga–Zn oxides read 0.45 to 0.75, and no oxide of Hf or Zr could be checked. Other temperatures are nearly unchecked, and the cold values can be much lower still, as Si₃N₄'s was at 100 K.", "numerical_tests": "In tests on three to fourteen oxide cells each, other k-points, a higher cutoff or HSE06 moved the value at 300 K by under 2%. Twice the atoms moved Al₂O₃'s by 2%, and SiO₂'s by −1 ± 8%. VASP's force constants, with our own sum, agreed within 3% in two cells.", "cautions": ["Some of these results are doubtful; see the notes after them."], "at_300_k_w_per_m_k": 0.832, "its_standard_error_over_the_cells": 0.01, "by_cell_at_300_k_w_per_m_k": {"1": 0.846, "2": 0.809, "3": 0.882, "4": 0.805, "5": 0.819}, "thermal_diffusivity_at_300_k_mm2_per_s": 0.324, "by_temperature_w_per_m_k": {"100 K": 0.398, "150 K": 0.556, "200 K": 0.678, "250 K": 0.767, "300 K": 0.832, "400 K": 0.914, "500 K": 0.96, "600 K": 0.988}, "notes_on_the_results": {"cautions": ["In cell 5, some interpolated modes away from Γ are imaginary, and are left out."]}}, "minimum_thermal_conductivity": {"method": "Cahill and Pohl's formula, for comparison, with the speeds of sound from Voigt's averages of VASP's r²SCAN+rVV10 elastic constants. For those a learned potential proposed how the ions follow a strain.", "known_error": "For about 75 oxides and nitrides, the value at 300 K was a median 1.0 times the measured one, and 0.7 to 1.6 for eight in ten. Such cells' Young's moduli average about a fifth under the measured ones, so the speeds are probably a tenth low.", "longitudinal_and_transverse_speeds_km_per_s": [4.83, 2.53], "at_300_k_w_per_m_k": 0.93, "at_high_temperature_w_per_m_k": 1.0}, "thermodynamics": {"method": "Our harmonic sums over the same r²SCAN+rVV10 modes of our DFT code, at constant volume.", "known_error": "They weren't checked against measurements. They leave out anharmonicity, expansion, the glass transition and the configurational entropy.", "heat_capacity_j_per_g_k": {"100 K": 0.133, "150 K": 0.2, "200 K": 0.253, "250 K": 0.292, "300 K": 0.321, "400 K": 0.358, "500 K": 0.379, "600 K": 0.391}, "vibrational_entropy_at_300_k_j_per_k_and_mole_of_atoms": 20.1, "zero_point_energy_mev_per_atom": 67.9}, "vibrations": {"method": "Our sums over the same harmonic r²SCAN+rVV10 modes and Allen–Feldman diffusivities of our DFT code, with the cells pooled. A participation ratio is 1 where all atoms share a mode's energy equally.", "known_error": "They weren't checked against measurements. In four cells of various glasses, VASP's wavenumbers agreed within about 5 cm⁻¹ (root mean square). So small a cell describes the lowest band poorly, and overstates a localised mode's participation ratio.", "columns": ["per cent of the modes", "their mean diffusivity in mm²/s", "per cent of the conductivity at 300 K", "their mean participation ratio at Γ", "per cent of the infrared intensity at Γ, by the Born charges of every cell"], "by_wavenumber_per_cm": {"0 to 50": [1.8, 0.791, 5.9, 0.15, 0.2], "50 to 100": [8.3, 0.446, 14.9, 0.21, 0.9], "100 to 150": [9.5, 0.362, 13.7, 0.25, 1.6], "150 to 200": [8.3, 0.304, 9.8, 0.33, 3.6], "200 to 250": [7.8, 0.274, 8.0, 0.37, 8.2], "250 to 300": [7.6, 0.286, 7.7, 0.37, 9.9], "300 to 350": [7.4, 0.281, 7.0, 0.39, 10.5], "350 to 400": [7.3, 0.291, 6.6, 0.37, 11.5], "400 to 450": [7.3, 0.296, 6.3, 0.36, 12.0], "450 to 500": [7.1, 0.279, 5.3, 0.32, 9.7], "500 to 550": [6.1, 0.273, 4.1, 0.31, 8.6], "550 to 600": [5.2, 0.284, 3.3, 0.29, 7.1], "600 to 650": [4.4, 0.294, 2.6, 0.28, 6.6], "650 to 700": [3.3, 0.297, 1.8, 0.26, 3.3], "700 to 750": [3.1, 0.303, 1.5, 0.25, 1.9], "750 to 800": [3.1, 0.238, 1.1, 0.2, 2.3], "800 to 850": [1.6, 0.162, 0.3, 0.11, 1.3], "850 to 900": [0.5, 0.09, 0.1, 0.06, 0.5], "900 to 950": [0.1, 0.029, 0.0, 0.03, 0.3]}}, "dielectric_response": {"method": "Perturbation theory in r²SCAN+rVV10 by our DFT code, on a shifted 2×2×2 mesh, with the ions' part from the harmonic modes at Γ. One soft mode can dominate that part in a cell, so these are medians over every cell.", "known_error": "These weren't themselves checked against measurements. In 356 oxide cells both constants were a median 2% above those of a method in VASP, whose static constant erred by about 25% against measured oxides. That one was 1.6 to 1.8 times too high for five of nine films with much La or Zr, and only 0.4 to 0.6 of the four highest measured constants, those of Nb₂O₅, SrTa₂O₆, LaLuO₃ and a bismuth borate.", "electronic_dielectric_constant": 4.6, "static_dielectric_constant": 24.2, "mean_born_charges_e": {"Hf": 5.1, "Lu": 3.83, "O": -2.51, "Ti": 4.82}}, "notes_on_the_results": {"remarks": ["One melt gave no relaxation. The relaxation stalled."]}, "run_times": ["r²SCAN+rVV10 relaxation, perturbation theory with a field and Allen–Feldman sums in our DFT code, 5 runs (98 atoms): 655 to 750 s each on 16 vCPUs (AMD EPYC)."]}